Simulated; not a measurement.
{"formula": "Hg2SeO2F2", "space_group": "P2/c", "property": "Bader charges", "method": {"name": "r²SCAN+rVV10, with Bader's analysis of the density", "program": "our DFT code", "known_error": "In our tests on over 100 crystals, our DFT code's and VASP's mean charges of an element differed by 0.01 e in the median, and by about 0.3 e at most, in perchlorates, where our DFT code's match a calculation with all the electrons."}, "notes": ["A Bader charge is not an oxidation state: in a salt it's usually smaller, and in an alloy it also counts how the atoms share the space.", "Our own script averages the atoms' charges, and gives any maximum of the density on a bond between two like atoms of a non-metal or metalloid to those atoms.", "The values leave out spin–orbit coupling.", "The remaining notes are on the crystal's structure and ground state.", "The gap in r²SCAN+rVV10 is typically 20 to 30% too narrow, by our tests."], "structure": {"cell": {"a": 6.556, "b": 4.712, "c": 7.858, "beta": 92.67}, "sites": [["Hg", "4g", 0.3259, 0.0913, 0.0351], ["Se", "2e", 0, 0.4681, 0.25], ["O", "4g", 0.027, 0.2365, 0.0872], ["F", "4g", 0.2918, 0.4695, 0.2988]], "relaxed_in": "r²SCAN+rVV10", "starting_structure": "a calculated one, made by putting other elements into a structure from the Materials Project or the Crystallography Open Database and relaxing it with the learned potential PET-OMat"}, "values": {"mean_charges_e": {"Hg": 0.68, "Se": 2.17, "O": -1.06, "F": -0.7}, "mean_basin_volumes_Å3": {"Hg": 26.1, "Se": 13.5, "O": 13.2, "F": 14.6}}, "ground_state": {"method": "r²SCAN+rVV10", "program": "our DFT code", "energy_above_hull_meV_per_atom": 27, "magnetic_order": "none"}, "run_times": {"this_property": ["Our DFT code, r²SCAN+rVV10 single point with Bader charges (14 atoms, 168 k-points): 9 s on 16 vCPUs (AMD EPYC)."]}}